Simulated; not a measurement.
{"formula": "BiCuOSe", "space_group": "P4/nmm", "property": "the elastic constants, and the bulk, shear and Young's moduli, in a hybrid", "method": {"name": "small strains in a hybrid, starting from the crystal as relaxed in PBE0", "program": "dft", "run_in": "PBE0", "as_run": ["The DFT code strained the relaxed crystal in PBE0. Its stresses are corrected for a coarse k-mesh by runs of r²SCAN."], "in_general": "The crystal is strained slightly along each independent direction, in the hybrid that relaxed it and its own magnetic order. Each cell's atoms are relaxed on a coarse k-mesh, and r²SCAN's change of stress on a fine one corrects for that, except in a magnetic or correlated insulator, or where a strain nearly closes r²SCAN's gap. The moduli are Hill's means at 0 K. The DFT code relaxes the crystal and each strained cell's atoms, and gives the stresses. Our own scripts combine them and fit the constants."}, "notes": ["The DFT code strained the relaxed crystal in PBE0. Its stresses are corrected for a coarse k-mesh by runs of r²SCAN."], "values": {"bulk_modulus_in_GPa": 88, "shear_modulus_in_GPa": 37, "Young's_modulus_in_GPa": 98}, "structure": {"origin_choice": 2, "cell": {"a": 3.916, "c": 9.006}, "sites": [["Bi", "2c", 0.25, 0.25, 0.362], ["Cu", "2a", 0.75, 0.25, 0], ["O", "2b", 0.75, 0.25, 0.5], ["Se", "2c", 0.25, 0.25, 0.8241]], "relaxed_in": "PBE0", "starting_structure": "a calculated one from the Materials Project"}, "notes_on_the_results": {"notes": ["Elastic constants in GPa (atoms relaxed under strains of about 1%, x along a and y in the plane of a and b): C₁₁ = 159, C₁₂ = 68.1, C₁₃ = 60.2, C₃₃ = 109, C₄₄ = 31.1, C₆₆ = 49.1.", "A polycrystal, by Hill's mean: bulk modulus 87.6 GPa, shear modulus 37.3 GPa, Young's modulus 98.0 GPa, Poisson's ratio 0.31.", "Held at the hybrid's lattice and not its own, and with its atoms relaxed, r²SCAN gives a bulk modulus of 87.7 GPa and a shear modulus of 33.8 GPa."]}, "run_times": {"this_calculation": ["r²SCAN relaxation in a fixed cell for the elastic constants (8 atoms, 384 k-points, 4 steps): 26 s on 4 vCPUs (AMD EPYC).", "r²SCAN relaxation in a fixed cell for the elastic constants, 4 runs (8 atoms, 384 k-points): from 12 s (4 steps) to 29 s (5 steps) on 16 vCPUs, summing to 76 s.", "PBE0 relaxation in a fixed cell for the elastic constants, 4 runs (8 atoms, 64 k-points): from 21 s to 29 s (both of those: 4 steps) on 16 vCPUs (AMD EPYC), summing to 96 s.", "r²SCAN single point for the elastic constants, 8 runs (8 atoms): from 5 s (64 k-points) to 21 s (384 k-points) on 4 vCPUs (AMD EPYC), summing to 1.8 min.", "Together these used 55 vCPU-minutes."]}}